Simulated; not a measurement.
{"formula": "LaIn3", "space_group": "Pm-3m", "property": "sound speeds, the Debye temperature, and rough estimates of the thermal conductivity", "method": {"name": "Christoffel's equation for sound, starting from the crystal as relaxed in r²SCAN+rVV10", "program": "dft", "run_in": "r²SCAN+rVV10", "by_quantity": ["Debye temperature, longitudinal speed of sound, transverse speed of sound: r²SCAN+rVV10, from the elastic constants"], "in_general": "The elastic constants, from strained cells in the ground state's own method, give the speeds and the Debye temperature. Cahill's model gives the conductivity of a glass, and Slack's formula a rough one for the crystal, with no scattering calculated and the anharmonicity guessed from Poisson's ratio. In our test on 51 measured crystals, with r²SCAN's elastic constants, Slack's was typically off by a factor of 2.6, either way. The ground state's own program gives the stresses. Our own scripts fit the elastic constants to them, and apply the published formulas."}, "structure": {"cell": {"a": 4.737}, "sites": [["La", "1a", 0, 0, 0], ["In", "3c", 0, 0.5, 0.5]], "relaxed_in": "r²SCAN+rVV10", "starting_structure": "a calculated one from the Materials Project"}, "values": {"longitudinal_sound_speed_of_a_polycrystal_in_km/s": 3.64, "shear_sound_speed_of_a_polycrystal_in_km/s": 2.04, "Debye_mean_of_the_sound_speeds_in_km/s": 2.27, "highest_sound_speed_in_any_direction_in_km/s": 3.7, "lowest_sound_speed_in_any_direction_in_km/s": 1.93, "acoustic_impedance_of_a_polycrystal_in_MRayl": 27.5, "Debye_temperature_from_the_elastic_constants_in_K": 227, "least_lattice_thermal_conductivity_at_300_K_by_Cahill's_model_in_W/(m_K)": 0.46, "lattice_thermal_conductivity_at_300_K_by_Slack's_formula_in_W/(m_K)": null}, "notes_on_the_results": {"notes": ["Sound, from the elastic constants by the DFT code's r²SCAN+rVV10: in a polycrystal 3.64 km/s lengthwise and 2.04 in shear, from a bulk modulus of 58.2 GPa, a shear modulus of 31.6 GPa and a density of 7.55 g/cm³. Its acoustic impedance is 27.5 MRayl.", "The three waves' speeds in km/s are 3.56, 2.12 and 2.12 along a. Over all directions they range from 1.93 to 3.70.", "Debye temperature: 227 K, from a mean speed of 2.27 km/s, which is over the single crystal's directions and weights the slowest waves most.", "Cahill's model gives 0.46 W/(m K) at 300 K for the conductivity that its lattice would have as a glass, which is roughly the least that it could have.", "In r²SCAN+rVV10 it is a metal, whose electrons carry and scatter heat, so Slack's estimate is left out."]}, "run_times": {"this_calculation": ["r²SCAN+rVV10 relaxation in a fixed cell for the elastic constants, 2 runs (4 atoms, 16×16×16 k-mesh, 1 step): 26 to 28 s each on 16 vCPUs (Intel Xeon)."]}}